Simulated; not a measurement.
{"material": "amorphous Ti₆₁Ge₂₂Nb₁₇ oxide", "family": "optical oxide films and glasses", "design": {"base": "Ti", "second": "Nb", "second_percent": 17, "third": "Ge", "third_percent": 22, "fourth": null, "fourth_percent": 0}, "nominal_atomic_percent": {"Ge": 7.13, "Nb": 5.51, "O": 67.59, "Ti": 19.77}, "method": "One cell of this glass, which learned potentials quenched from the melt and DFT then relaxed. One cell's values scatter about the glass's. Springs kept the hot anions from pairing. So fast a quench leaves more disorder than a real glass has, and the composition may really crystallise or unmix. VASP then calculated the cells in r²SCAN+rVV10 at one k-point, without spin. A cell counts as relaxed if no force is over 0.15 eV/Å. A learned potential proposes how the ions follow a strain or a field, and directions in which it slides are pinned. That can leave one cell's modulus a fifth too high. The moduli are Voigt's averages, an upper bound. Neighbours are counted within 1.32 times the cation's usual distance to its three nearest anions, and their means are over the cations. The mean bond length averages each kind of bond's median. The formation energy is from the elements' crystals and molecules, whose runs had their own cutoff and k-meshes, with no correction. The electrons' responses are plain r²SCAN's. The spectrum is of independent electrons on a finer mesh, with the empty bands raised by HSE06's shift. Tauc's line is fitted where α is 30,000 to 200,000 per cm, and no gap is given where it ends well below the cells' lowest transitions. The index is at 633 nm, from ε∞ in a finite field, with that spectrum's dispersion.", "check_against_measurements": {"summary": "Against measurements on dense films and bulk glasses of oxides and oxynitrides, this method's mean error, and its root-mean-square error in a change, were: density 1% low and 5% (45 cases); Young's modulus 18% low and 21% (29 cases); index 1% high and 3% (34 cases); dielectric constant κ 3% low and 37% (76 cases); Tauc gap 13% low and 23% (31 cases, and 1 with no value). Over amorphous materials of all sorts, they were 1% high and 2% for 50 bond lengths, and 1% high and 13% for 53 coordination numbers. No formation energy or thermal conductivity was compared.", "properties": {"density": {"bar": "met", "least_change_taken_as_resolved": "12%"}, "Young's modulus": {"bar": "missed, with an error in a change of 21% (23% among films), against a bar of 11% and 64% for predicting no change", "least_change_taken_as_resolved": "26%"}, "refractive index": {"bar": "missed, with an error in a change of 4.1% among films, against a bar of 3.5% and 19% for predicting no change", "least_change_taken_as_resolved": "7%"}, "dielectric constant κ": {"bar": "missed, with an error in a change of 37% (45% among films), against a bar of 15% and 90% for predicting no change", "least_change_taken_as_resolved": "57%"}, "Tauc gap": {"bar": "missed, with an error in a change of 23%, against a bar of 9% and 39% for predicting no change", "least_change_taken_as_resolved": "26%"}, "mean bond length": {"bar": "missed, with an error in a change of 2.7% among films, against a bar of 2% and 22% for predicting no change", "least_change_taken_as_resolved": "4%"}, "mean coordination number": {"bar": "missed, with an error in a change of 13% (15% among films), against a bar of 10% and 69% for predicting no change", "least_change_taken_as_resolved": "17%"}}}, "atoms_in_the_cell": {"Ge": 7, "Nb": 6, "O": 69, "Ti": 20}, "density_g_per_cm3": 3.764, "youngs_modulus_gpa": 69.716, "mean_coordination": 5.121, "mean_bond_length_angstrom": 1.892, "formation_energy_ev_per_atom": -2.86, "static_dielectric_constant": 19.779, "refractive_index": 2.122, "tauc_gap_ev": 4.268, "bulk_modulus_gpa": 49.427, "shear_modulus_gpa": 27.557, "electronic_dielectric_constant": 4.275, "hse06_gap_between_levels_at_gamma_ev": 4.203, "failures": [], "structure_from_the_learned_potential": {"cubic_cell_side_angstrom": 11.142, "positions_angstrom": {"Ge": [[0.686, 6.557, 9.386], [3.726, 6.039, 6.663], [2.043, 3.493, 7.387], [4.584, 8.293, 10.799], [2.43, 10.457, 0.5], [2.891, 5.514, 11.122], [8.591, 0.474, 0.43]], "Nb": [[6.767, 2.177, 9.296], [11.022, 10.885, 5.92], [3.002, 10.869, 6.224], [5.11, 2.21, 6.878], [0.307, 4.56, 3.0], [3.745, 5.826, 3.722]], "O": [[10.688, 0.501, 8.117], [7.327, 9.105, 7.734], [8.857, 7.383, 5.434], [5.878, 8.504, 9.617], [3.365, 2.799, 6.491], [1.533, 5.189, 10.064], [8.11, 6.673, 2.471], [1.187, 9.288, 0.88], [5.519, 1.026, 8.338], [10.121, 8.526, 1.722], [5.895, 3.461, 8.086], [8.885, 2.101, 1.038], [5.531, 10.339, 3.417], [2.581, 5.142, 7.606], [6.695, 5.129, 0.433], [2.213, 6.365, 1.372], [8.247, 3.363, 9.242], [1.915, 2.66, 8.889], [5.977, 2.501, 10.904], [8.473, 3.197, 4.643], [1.64, 8.077, 3.277], [4.336, 7.519, 3.41], [3.209, 10.644, 2.012], [1.307, 9.528, 6.741], [0.533, 3.845, 1.271], [11.041, 2.934, 3.809], [1.993, 4.945, 3.692], [4.897, 8.718, 1.271], [9.925, 1.31, 5.568], [8.138, 7.401, 11.075], [9.217, 9.308, 9.533], [10.83, 6.414, 2.701], [10.813, 2.274, 10.21], [1.828, 7.638, 8.632], [9.552, 5.005, 10.632], [8.134, 1.086, 3.447], [8.002, 0.6, 9.901], [9.206, 4.321, 1.98], [7.348, 10.798, 5.286], [3.331, 9.536, 10.324], [6.34, 2.353, 5.529], [7.924, 6.447, 8.583], [3.99, 6.707, 10.432], [10.605, 6.051, 8.238], [0.707, 9.918, 9.634], [7.486, 10.682, 1.367], [1.509, 0.754, 5.642], [10.395, 5.089, 4.759], [8.228, 9.117, 3.757], [2.89, 7.109, 5.552], [9.224, 4.511, 6.904], [0.539, 3.394, 6.57], [0.348, 7.198, 5.853], [10.153, 10.892, 0.405], [6.528, 3.102, 2.367], [3.057, 9.682, 4.738], [3.823, 4.089, 0.223], [1.932, 0.801, 10.944], [2.341, 0.184, 8.153], [6.077, 8.437, 5.758], [4.595, 0.503, 5.93], [0.011, 7.373, 10.797], [11.101, 9.697, 4.568], [8.038, 1.15, 7.399], [4.508, 5.142, 5.34], [4.684, 4.884, 2.505], [9.42, 9.941, 6.711], [4.912, 6.797, 7.659], [3.881, 9.42, 7.51]], "Ti": [[9.333, 7.724, 3.134], [5.504, 3.917, 1.021], [1.536, 8.345, 5.11], [8.207, 2.897, 2.812], [2.136, 9.428, 8.601], [10.188, 3.39, 0.272], [5.47, 8.513, 7.478], [4.168, 9.352, 2.924], [8.299, 5.799, 0.842], [0.854, 7.607, 1.746], [10.226, 3.302, 5.473], [7.801, 9.009, 5.809], [7.765, 8.054, 9.456], [7.933, 1.401, 5.481], [9.029, 10.966, 8.251], [8.959, 4.96, 8.667], [10.049, 6.22, 6.179], [7.295, 10.602, 3.208], [10.615, 9.262, 10.89], [1.043, 1.169, 9.382]]}}, "structure_relaxed_by_dft": {"cubic_cell_side_angstrom": 11.132, "positions_angstrom": {"Ge": [[0.693, 6.546, 9.36], [3.745, 6.043, 6.682], [2.049, 3.485, 7.397], [4.565, 8.278, 10.794], [2.423, 10.446, 0.516], [2.9, 5.49, 11.086], [8.595, 0.494, 0.435]], "Nb": [[6.742, 2.147, 9.287], [11.03, 10.876, 5.907], [3.014, 10.882, 6.23], [5.109, 2.211, 6.854], [0.301, 4.563, 2.986], [3.761, 5.801, 3.73]], "O": [[10.657, 0.487, 8.113], [7.328, 9.132, 7.734], [8.813, 7.371, 5.449], [5.876, 8.521, 9.629], [3.338, 2.735, 6.48], [1.52, 5.161, 10.046], [8.103, 6.68, 2.475], [1.158, 9.291, 0.89], [5.496, 1.019, 8.342], [10.106, 8.517, 1.696], [5.841, 3.45, 8.082], [8.899, 2.122, 1.048], [5.518, 10.325, 3.421], [2.627, 5.117, 7.638], [6.703, 5.122, 0.434], [2.223, 6.358, 1.347], [8.195, 3.378, 9.201], [1.885, 2.636, 8.887], [6.007, 2.464, 10.927], [8.47, 3.208, 4.657], [1.708, 8.074, 3.254], [4.364, 7.5, 3.466], [3.199, 10.622, 2.033], [1.304, 9.526, 6.716], [0.557, 3.846, 1.258], [10.999, 2.938, 3.793], [1.984, 4.958, 3.692], [4.86, 8.67, 1.291], [9.913, 1.329, 5.597], [8.172, 7.4, 11.065], [9.207, 9.307, 9.524], [10.837, 6.436, 2.699], [10.778, 2.264, 10.182], [1.833, 7.614, 8.581], [9.542, 4.992, 10.614], [8.132, 1.098, 3.451], [8.012, 0.609, 9.891], [9.236, 4.354, 1.988], [7.353, 10.789, 5.278], [3.303, 9.517, 10.316], [6.33, 2.345, 5.493], [7.912, 6.466, 8.559], [3.993, 6.689, 10.391], [10.589, 6.044, 8.218], [0.693, 9.889, 9.63], [7.482, 10.687, 1.37], [1.508, 0.765, 5.627], [10.374, 5.098, 4.744], [8.236, 9.117, 3.753], [2.871, 7.1, 5.584], [9.212, 4.505, 6.891], [0.552, 3.435, 6.556], [0.301, 7.237, 5.806], [10.157, 10.893, 0.398], [6.549, 3.104, 2.392], [3.058, 9.686, 4.743], [3.851, 4.073, 0.2], [1.91, 0.791, 10.935], [2.306, 0.18, 8.145], [6.064, 8.453, 5.761], [4.642, 0.458, 5.961], [0.019, 7.362, 10.777], [11.116, 9.718, 4.529], [8.003, 1.141, 7.397], [4.505, 5.117, 5.358], [4.687, 4.874, 2.497], [9.425, 9.918, 6.685], [4.933, 6.824, 7.661], [3.855, 9.417, 7.508]], "Ti": [[9.328, 7.73, 3.127], [5.521, 3.891, 1.021], [1.555, 8.338, 5.092], [8.23, 2.917, 2.821], [2.105, 9.416, 8.595], [10.205, 3.392, 0.26], [5.468, 8.548, 7.48], [4.147, 9.32, 2.958], [8.309, 5.792, 0.847], [0.887, 7.596, 1.738], [10.221, 3.313, 5.479], [7.801, 9.01, 5.802], [7.753, 8.054, 9.458], [7.928, 1.409, 5.469], [8.996, 10.931, 8.235], [8.928, 4.957, 8.652], [10.027, 6.222, 6.167], [7.278, 10.597, 3.209], [10.568, 9.231, 10.915], [1.015, 1.134, 9.37]]}}, "run_times": ["melt and quench on the learned potential PET-MAD-S 1.6 (with VASP's single points, to correct its pressure), 6 runs (98 to 102 atoms): 4,325 to 5,045 s each on 4 vCPUs (Intel Xeon).", "r²SCAN+rVV10 relaxation in VASP, 6 runs (98 to 102 atoms): 880 to 4,953 s each on 16 vCPUs (AMD EPYC, Intel Xeon).", "r²SCAN response to a field in VASP, 4 runs (98 to 102 atoms): 2,691 to 3,389 s each on 16 vCPUs (AMD EPYC).", "r²SCAN response to a field in VASP (again, by damped steps, as the Born charges had missed their sum rule), 2 runs (102 atoms): 5,011 to 5,106 s each on 16 vCPUs (AMD EPYC).", "r²SCAN+rVV10 force constants in VASP, 4 runs (98 to 102 atoms): 1,406 to 3,796 s each on 16 vCPUs (AMD EPYC, Intel Xeon).", "r²SCAN+rVV10 elastic constants in VASP, 6 runs (98 to 102 atoms): 1,821 to 6,963 s each on 16 vCPUs (AMD EPYC, Intel Xeon).", "HSE06 levels in VASP, 4 runs (98 to 102 atoms): 321 to 547 s each on 16 vCPUs (AMD EPYC, Intel Xeon).", "r²SCAN optical spectrum in VASP, 4 runs (98 to 102 atoms): 870 to 1,558 s each on 16 vCPUs (AMD EPYC, Intel Xeon)."]}